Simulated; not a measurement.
{"formula": "Ti20Ge9Sb3", "space_group": "Pm", "property": "orbital make-up of the electronic states", "method": {"name": "r²SCAN, with Löwdin's projections of the states", "program": "our DFT code", "known_error": "In our tests on 61 crystals, our DFT code and VASP agreed within 0.05 eV on a centre and 1 point on a share nine times in ten, but another choice of orbitals often changes a share by 10 to 60% of itself, and typically moves a centre by 0.1 eV, or by 0.3 for an early metal's d and 0.7 for a metal's p."}, "notes": ["Our DFT code projects the states on free atoms' orbitals, made orthogonal by Löwdin's method, and our own script averages over energy, so counts and shares are approximate.", "A shell's centre is the mean energy of the middle 80% of its filled states, over all its element's atoms, and its marks are the means around their 10% and 90% points. Its count includes its share of the bonds, so a formally empty shell has one too.", "Energies are from the Fermi level, and states are counted down to −17 eV. A shell may have gaps between its marks, so its centre is a mean and needn't be a level. Weight in a distant band can pull a mark far out, and the centre too.", "Densities of states are of both spins, and are converged to about 5%, except beside narrow peaks and in dips. Those at the Fermi level are averaged over about 0.1 eV, so beside a steep edge they take in its tail.", "The rest of the states lies in shells that aren't named, such as most elements' outer s, or in no orbital, as between the atoms. Most metals' empty p shells aren't projected on, so their neighbours' counts and shares take in part of that weight.", "These states are calculated without spin–orbit coupling, which would split Sb 5p."], "structure": {"cell": {"a": 7.64, "b": 5.251, "c": 13.343, "beta": 90.19}, "sites": [["Ti", "1a", 0, 0, 0], ["Ti", "1a", 0.0041, 0, 0.7426], ["Ti", "1a", 0.1314, 0, 0.3717], ["Ti", "1a", 0.5015, 0, 0.4958], ["Ti", "1a", 0.5029, 0, 0.2415], ["Ti", "1a", 0.6263, 0, 0.8714], ["Ti", "1b", 0.1113, 0.5, 0.8722], ["Ti", "1b", 0.243, 0.5, 0.5032], ["Ti", "1b", 0.2545, 0.5, 0.2386], ["Ti", "1b", 0.6135, 0.5, 0.3648], ["Ti", "1b", 0.7537, 0.5, 0.003], ["Ti", "1b", 0.7618, 0.5, 0.749], ["Ti", "2c", 0.3685, 0.2437, 0.7056], ["Ti", "2c", 0.3695, 0.2467, 0.0421], ["Ti", "2c", 0.8711, 0.2469, 0.1997], ["Ti", "2c", 0.8814, 0.2437, 0.5405], ["Ge", "1a", 0.1787, 0, 0.1786], ["Ge", "1a", 0.184, 0, 0.5649], ["Ge", "1a", 0.2579, 0, 0.8736], ["Ge", "1a", 0.6776, 0, 0.0638], ["Ge", "1a", 0.6814, 0, 0.679], ["Ge", "1a", 0.7624, 0, 0.37], ["Ge", "1b", 0.0689, 0.5, 0.0657], ["Ge", "1b", 0.0706, 0.5, 0.6784], ["Ge", "1b", 0.5695, 0.5, 0.1742], ["Sb", "1b", 0.483, 0.5, 0.8732], ["Sb", "1b", 0.5727, 0.5, 0.5673], ["Sb", "1b", 0.9835, 0.5, 0.3689]], "relaxed_in": "r²SCAN", "starting_structure": "a calculated one from the Materials Project"}, "values": {"filled_shells": {"Ti 3d": {"electrons_per_atom": 3.0, "centre_eV": -1.68, "lower_mark_eV": -4.9, "upper_mark_eV": -0.3}, "Ge 4s": {"electrons_per_atom": 1.4, "centre_eV": -9.25, "lower_mark_eV": -10.5, "upper_mark_eV": -6.3}, "Ge 4p": {"electrons_per_atom": 3.2, "centre_eV": -3.2, "lower_mark_eV": -5.5, "upper_mark_eV": -1.7}, "Sb 5s": {"electrons_per_atom": 1.5, "centre_eV": -10.78, "lower_mark_eV": -11.8, "upper_mark_eV": -7.3}, "Sb 5p": {"electrons_per_atom": 3.7, "centre_eV": -4.14, "lower_mark_eV": -6.1, "upper_mark_eV": -2.1}}, "states_at_the_fermi_level_per_eV_per_atom": 0.68, "mean_states_per_eV_per_atom_in_ranges_from_the_fermi_level": {"−1.5 to 0 eV": 0.74, "−0.3 to 0 eV": 0.59, "0 to 0.3 eV": 0.87, "0 to 1.5 eV": 0.94}, "shares_at_the_fermi_level_percent": {"Ti 3d": 91, "Ge 4p": 3, "Sb 5p": 1, "the rest": 5}, "states_at_the_fermi_level_per_eV_per_atom_of_its_element": {"Ti 3d": 0.99, "Ge 4s": 0.007, "Ge 4p": 0.068, "Sb 5s": 0.005, "Sb 5p": 0.053}}, "ground_state": {"method": "r²SCAN", "program": "our DFT code", "energy_above_hull_meV_per_atom": 31, "magnetic_order": "none"}, "notes_on_the_results": {"notes": ["Within 1.5 eV of the Fermi level the density of states, per eV and atom and averaged over about 0.1 eV, is highest (1.53) at the upper end of that range. Within 1.5 eV of the Fermi level it is lowest (0.41) at −1.45 eV."]}, "run_times": {"this_property": ["Our DFT code, r²SCAN single point with density of states (32 atoms, 105 k-points, 585-point k-mesh for the density of states): 12 min on 16 vCPUs (Intel Xeon)."]}}